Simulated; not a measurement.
{"formula": "LaRh2O6", "space_group": "P-31m", "property": "altermagnetism and spin splitting", "method": {"name": "r²SCAN", "program": "dft", "known_error": "Its classing of a given order agreed with a second analysis for all 137 antiferromagnets in our tests, so it is as sure as the calculated order and structure."}, "notes": ["The remaining notes are on the crystal's structure and ground state.", "r²SCAN can choose the wrong magnetic order, or give one to a crystal that really has none."], "caution": "The crystal's structure or ground state is in some doubt; see the notes after the results.", "values": {"is_altermagnet": false, "largest_spin_moment_within_a_sphere_μB": 0.68}, "structure": {"cell": {"a": 5.188, "c": 5.146}, "sites": [["La", "1a", 0, 0, 0], ["Rh", "2d", "1/3", "2/3", 0.5], ["O", "6k", 0.3691, 0, 0.2916]], "relaxed_in": "r²SCAN", "starting_structure": "a calculated one from the Alexandria database"}, "ground_state": {"method": "r²SCAN", "program": "dft", "energy_above_hull_meV_per_atom": 62, "magnetic_order": "antiferromagnetic"}, "notes_on_the_results": {"notes": ["In the calculated order, spins are parallel out to 3.00 Å, and opposed in all of the Rh–Rh pairs at 5.15 Å and in none at 5.19 Å. The real crystal's pattern can be another.", "It isn't an altermagnet, since a translation takes one spin's atoms to the other's, which makes the two spins' bands the same at every k-point. None of the orders that were searched is one.", "The remaining notes are on the crystal's structure and ground state.", "Without a U, the gap in r²SCAN of a compound with moments on an open d shell can be several times too narrow.", "The ground state leaves out spin–orbit coupling, which is strong on Rh, and can change or remove the moments, and with them the order and any gap."]}}